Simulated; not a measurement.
{"title": "Infrared bands before and after a step. First ligand exchange, on α-cristobalite SiO₂(101) with 4.9 single silanols per nm²: Si(nPr)Cl₃ binds at O–H and loses Cl as HCl", "sort": "first ligand exchange", "process": "Steps of this sort occur in an inhibitor's adsorption for area-selective deposition. These molecules and this surface are one of many combinations that were calculated for comparison, and need not be a working process.", "equation": "O–H* + Si(nPr)Cl₃ → O–Si(nPr)Cl₂* + HCl", "notation": "A star marks what is bound to the surface. nPr is propyl.", "surface": "α-cristobalite SiO₂(101) with 4.9 single silanols per nm²", "molecules": ["Si(nPr)Cl₃, trichloro(propyl)silane", "HCl, hydrogen chloride"], "series": [{"series": "on several surfaces: Si(nPr)Cl₃ binds at X–H and loses Cl as HCl", "what_changes": "the surface", "here": "α-cristobalite SiO₂(101) with 4.9 single silanols per nm²"}, {"series": "on α-cristobalite SiO₂(101) with 4.9 single silanols per nm²: Si(nPr)L₃ binds at O–H and loses L as HL", "what_changes": "the ligand L", "here": "Cl"}, {"series": "on α-cristobalite SiO₂(101) with 4.9 single silanols per nm²: a precursor of Si binds at O–H and loses Cl as HCl", "what_changes": "the rest of the precursor", "here": "Si(nPr)Cl₃"}, {"series": "on α-cristobalite SiO₂(101) with 4.9 single silanols per nm²: Si(nPr)Cl₃ binds at O–H and loses L as HL", "what_changes": "which ligand L reacts", "here": "Cl"}], "method": {"structures": "The slab was cut from the bulk crystal, with two sheets of tetrahedra. Its lowest layers are held at the bulk's places, and their cut bonds are capped with H. Its top was annealed with the learned potential PET-MAD-S 1.6, and r²SCAN+rVV10 then chose among several forms. The cell has r²SCAN+rVV10's own lattice constants. A learned potential (or in a few steps a rule) proposed the step's product, and r²SCAN+rVV10 in our DFT code relaxed it and the surface before the step. Lower forms may exist. The periodic cell is 12.86 by 12.86 Å at 99°, with about 10 Å of vacuum along z. For this record each method relaxed all but the 40 held atoms again, in that same cell, by our quasi-Newton optimiser on VASP's forces, to 0.015 eV/Å unless a doubt says otherwise.", "dft": "Plane-wave PAW DFT in VASP 6.6.1, with a cutoff of 520 eV, the Γ point alone, Gaussian smearing of 0.01 eV, a dipole correction, and no spin unless a note says so. A value is r²SCAN+rVV10's unless it names another method.", "vibrations": "Each method's force constants are from central differences of its forces, at ±0.03 Å, or ±0.015 Å for an H on C, N, O, F or another H. Only the atoms whose positions are listed move: the added and the reacting groups, some other groups whose bond to H the step stretches, shortens or turns, and some of the atoms that hold them. The others are held in place, and atoms that a translation of the slab relates share their constants.", "bands": "A band gathers nearby modes with one assignment, and gives their summed intensity and their mean wavenumber, weighted by the intensities of r²SCAN+rVV10's modes. Another method's modes, and those with every moving H replaced by D, are matched by overlap, and left out where that is poor. Modes under 300 cm⁻¹ aren't given, nor the slab's own, nor most that are dark because like groups move out of phase. A band's coupling is the kinetic energy that the held neighbours would have as free masses, as a share of its own. It's stated from 4%, where the band is less sure, and the band is left out from 8%, or from 30% for a ligand's own motion. Some that are given still lie among the slab's own phonons, and would mix with them.", "assignments": "Our code makes the assignments, by each bond's share of the potential energy and the bends' kinetic energies. Shares are rough for bends, and for bonds in a ring or a bridge, so a name with a share under half is unsure too. “On” lists a group's bonded neighbours, and a dash says nothing of a bond's order. Symmetric and antisymmetric compare a bridge's bonds to like atoms, and otherwise the like bonds of the atom that is named first. A skeletal bend changes the directions of the named atom's bonds to heavy atoms. Its share is scaled down above 1100 cm⁻¹, where such motion is mostly recoil. A group is called hydrogen-bonded if its H points towards a C, N, O or F within 2.2 Å, and weakly so within 2.6 Å. Those limits are 2.3 and 2.9 Å for a heavier chalcogen or halogen, and 1.8 and 2.05 Å for a hydride. A force constant is the Cartesian one between the bond's two atoms, along the bond, and not a valence one.", "intensities": "An intensity is the usual double-harmonic one, per mole of cells, for only the named directions of the field. The normal one is from the slope of the whole cell's dipole, so it includes the slab's screening, and is that for a field in the vacuum. That slope is found from the forces in fields of ±0.1 V/Å in PBEsol, and otherwise from the displacements. The in-plane one sums both directions, from PBEsol's Born charges by perturbation theory, with no dipole correction. These are rough on so few k-points, and what their sum misses zero by is taken off the slab's own heavy atoms. ", "anharmonicity": "“With anharmonicity” is an estimate for stretches of H, which takes each bond as a Morse oscillator whose exponent is from DFT's forces at ±0.06 Å, with one exponent for all of a carbon's H. It's rough for hydrogen-bonded groups."}, "known_errors": ["Against 27 measured bands of groups on oxides and nitrides, mostly as powders or films, r²SCAN+rVV10's wavenumbers (with anharmonicity for stretches of H, and otherwise harmonic) are a median 1.5% off, or 27 cm⁻¹, with 11 too high. 25 are within 6%, and the worst is 9% off. Of 24 differences of 20 cm⁻¹ or more between like bands, 19 have the right sign, and their median error is 60%. 2 more measured bands couldn't be matched with a calculated one. 1 hadn't finished, and couldn't turn the verdict. That missed our marks, which were a median of 2.5%, nine in ten within 6%, four signs in five, and differences to 50%.", "Intensities weren't checked on surfaces. In 21 measured bands of 8 small gases, r²SCAN+rVV10's are a median 18% off, and lie between 0.7 and 1.6 times the measured ones, which are themselves unsure by 10 to 20%.", "On 10 structures, letting one more shell of atoms move moved the bands above 1200 cm⁻¹ by a median of under 0.1% (at most 0.9%), and moved or split the lower ones by a median 0.7% (at most 7.4%). The former's intensities of over 10 km/mol changed by a median of under 1% (at most 87%).", "On 10 structures, a cutoff of 800 eV with finer grids (or on a metal a finer k-mesh and semicore shells) moved the bands above 1200 cm⁻¹ by a median 0.4% (at most 0.9%), and moved or split the lower ones by a median 0.2% (at most 2.1%). The former's intensities of over 10 km/mol changed by a median 3% (at most 25%).", "Wavenumbers are unscaled, and are for this one structure at rest, with its periodic images moving in phase. Overtones, Fermi resonances, line widths, temperature, other conformers and sites, and coupling to groups that are held are all left out."], "before_the_step": {"moving_atoms": "Si₃H₃O₃", "modes_given": "9 of 27", "bands": [{"assignment": "O–H stretch of weakly hydrogen-bonded OH on Si", "at": "O105 O106", "modes": 2, "harmonic_per_cm": {"r²SCAN+rVV10": 3773, "rev-vdW-DF2": 3622, "PBEsol": 3588}, "with_anharmonicity_per_cm": 3582, "harmonic_with_D_per_cm": 2747, "normal_intensity_km_per_mol": {"r²SCAN+rVV10": 8.9, "rev-vdW-DF2": 6.0, "PBEsol": 3.4}, "bond_Å": {"r²SCAN+rVV10": 0.964, "rev-vdW-DF2": 0.976, "PBEsol": 0.979}, "force_constant_eV_per_Å2": 48.9, "hydrogen_bond": "2.55 Å from H to O"}, {"assignment": "O–H stretch of weakly hydrogen-bonded OH on Si", "at": "O98", "modes": 1, "harmonic_per_cm": {"r²SCAN+rVV10": 3697, "rev-vdW-DF2": 3540, "PBEsol": 3493}, "with_anharmonicity_per_cm": 3500, "harmonic_with_D_per_cm": 2693, "bond_Å": {"r²SCAN+rVV10": 0.968, "rev-vdW-DF2": 0.981, "PBEsol": 0.984}, "force_constant_eV_per_Å2": 47.1, "hydrogen_bond": "2.30 Å from H to O"}, {"assignment": "bend of OH on Si", "at": "O98", "share_percent": 61, "mixed_with": "Si–O stretch of OH on Si (21%); motion of the slab's own bonds (17%)", "modes": 1, "harmonic_per_cm": {"r²SCAN+rVV10": 983, "rev-vdW-DF2": 976, "PBEsol": 991}}, {"assignment": "Si–O stretch of OH on Si", "at": "O98 O105 O106", "share_percent": 51, "mixed_with": "bend of OH on Si (29%); motion of the slab's own bonds (20%)", "modes": 5, "harmonic_per_cm": {"r²SCAN+rVV10": 915, "rev-vdW-DF2": 894, "PBEsol": 905}, "range_per_cm": [891, 957], "harmonic_with_D_per_cm": 873, "bond_Å": {"r²SCAN+rVV10": 1.63, "rev-vdW-DF2": 1.644, "PBEsol": 1.641}, "force_constant_eV_per_Å2": 26.4}], "strongest_left_out_for_their_coupling": ["torsion of OH on Si"]}, "after_the_step": {"moving_atoms": "Si₄C₃H₉O₃Cl₂", "modes_given": "31 of 63", "bands": [{"assignment": "O–H stretch of weakly hydrogen-bonded OH on Si", "at": "O105 O106", "modes": 2, "harmonic_per_cm": {"r²SCAN+rVV10": 3743, "rev-vdW-DF2": 3600, "PBEsol": 3569}, "range_per_cm": [3732, 3755], "with_anharmonicity_per_cm": 3544, "harmonic_with_D_per_cm": 2727, "bond_Å": {"r²SCAN+rVV10": 0.964, "rev-vdW-DF2": 0.976, "PBEsol": 0.978}, "force_constant_eV_per_Å2": 48.1, "hydrogen_bond": "2.45 Å from H to Cl"}, {"assignment": "antisymmetric C–H stretch of CH₃ on C", "at": "C114", "modes": 2, "harmonic_per_cm": {"r²SCAN+rVV10": 3089, "rev-vdW-DF2": 3008, "PBEsol": 3028}, "range_per_cm": [3085, 3100], "by_field_per_cm": {"normal": 3085, "in_plane": 3093}, "with_anharmonicity_per_cm": 2962, "harmonic_with_D_per_cm": 2288, "normal_intensity_km_per_mol": {"r²SCAN+rVV10": 22, "rev-vdW-DF2": 19, "PBEsol": 13}, "in_plane_intensity_km_per_mol": {"PBEsol": 26}, "bond_Å": {"r²SCAN+rVV10": 1.094, "rev-vdW-DF2": 1.102, "PBEsol": 1.103}, "force_constant_eV_per_Å2": 29.7}, {"assignment": "antisymmetric C–H stretch of CH₂ on two C", "at": "C115", "share_percent": 50, "mixed_with": "antisymmetric C–H stretch of CH₂ on C and Si (42%)", "modes": 1, "harmonic_per_cm": {"r²SCAN+rVV10": 3059, "rev-vdW-DF2": 2978, "PBEsol": 2997}, "with_anharmonicity_per_cm": 2929, "harmonic_with_D_per_cm": 2266, "normal_intensity_km_per_mol": {"r²SCAN+rVV10": 1.5, "rev-vdW-DF2": 0.9, "PBEsol": 1.0}, "in_plane_intensity_km_per_mol": {"PBEsol": 2.2}, "bond_Å": {"r²SCAN+rVV10": 1.096, "rev-vdW-DF2": 1.105, "PBEsol": 1.106}, "force_constant_eV_per_Å2": 29.1}, {"assignment": "antisymmetric C–H stretch of CH₂ on C and Si", "at": "C116", "share_percent": 57, "mixed_with": "antisymmetric C–H stretch of CH₂ on two C (41%)", "modes": 1, "harmonic_per_cm": {"r²SCAN+rVV10": 3038, "rev-vdW-DF2": 2957, "PBEsol": 2975}, "with_anharmonicity_per_cm": 2909, "harmonic_with_D_per_cm": 2250, "normal_intensity_km_per_mol": {"r²SCAN+rVV10": 0.5, "rev-vdW-DF2": 0.3, "PBEsol": 0.0}, "in_plane_intensity_km_per_mol": {"PBEsol": 1.0}, "bond_Å": {"r²SCAN+rVV10": 1.098, "rev-vdW-DF2": 1.107, "PBEsol": 1.107}, "force_constant_eV_per_Å2": 28.9}, {"assignment": "symmetric C–H stretch of CH₂ on two C", "at": "C115", "share_percent": 69, "mixed_with": "symmetric C–H stretch of CH₃ on C (21%)", "modes": 1, "harmonic_per_cm": {"r²SCAN+rVV10": 3015, "rev-vdW-DF2": 2942, "PBEsol": 2951}, "with_anharmonicity_per_cm": 2886, "harmonic_with_D_per_cm": 2192, "normal_intensity_km_per_mol": {"r²SCAN+rVV10": 8.7, "rev-vdW-DF2": 8.1, "PBEsol": 10}, "in_plane_intensity_km_per_mol": {"PBEsol": 12}, "bond_Å": {"r²SCAN+rVV10": 1.096, "rev-vdW-DF2": 1.105, "PBEsol": 1.106}, "force_constant_eV_per_Å2": 29.1}, {"assignment": "symmetric C–H stretch of CH₃ on C", "at": "C114", "share_percent": 80, "mixed_with": "symmetric C–H stretch of CH₂ on two C (16%)", "modes": 1, "harmonic_per_cm": {"r²SCAN+rVV10": 3010, "rev-vdW-DF2": 2936, "PBEsol": 2947}, "with_anharmonicity_per_cm": 2882, "harmonic_with_D_per_cm": 2163, "normal_intensity_km_per_mol": {"r²SCAN+rVV10": 0.6, "rev-vdW-DF2": 1.0, "PBEsol": 0.4}, "in_plane_intensity_km_per_mol": {"PBEsol": 18}, "bond_Å": {"r²SCAN+rVV10": 1.094, "rev-vdW-DF2": 1.102, "PBEsol": 1.103}, "force_constant_eV_per_Å2": 29.7}, {"assignment": "symmetric C–H stretch of CH₂ on C and Si", "at": "C116", "modes": 1, "harmonic_per_cm": {"r²SCAN+rVV10": 2997, "rev-vdW-DF2": 2919, "PBEsol": 2937}, "with_anharmonicity_per_cm": 2867, "harmonic_with_D_per_cm": 2179, "normal_intensity_km_per_mol": {"r²SCAN+rVV10": 0.3, "rev-vdW-DF2": 0.3, "PBEsol": 0.1}, "in_plane_intensity_km_per_mol": {"PBEsol": 1.6}, "bond_Å": {"r²SCAN+rVV10": 1.098, "rev-vdW-DF2": 1.107, "PBEsol": 1.108}, "force_constant_eV_per_Å2": 28.9}, {"assignment": "antisymmetric deformation of CH₃ on C", "at": "C114", "mixed_with": "scissor of CH₂ on two C (15%)", "modes": 2, "harmonic_per_cm": {"r²SCAN+rVV10": 1492, "rev-vdW-DF2": 1448, "PBEsol": 1424}, "harmonic_with_D_per_cm": 1084, "normal_intensity_km_per_mol": {"r²SCAN+rVV10": 6.3, "rev-vdW-DF2": 6.1, "PBEsol": 8.6}, "in_plane_intensity_km_per_mol": {"PBEsol": 11}}, {"assignment": "scissor of CH₂ on two C", "at": "C115", "share_percent": 68, "mixed_with": "antisymmetric deformation of CH₃ on C (29%)", "modes": 1, "harmonic_per_cm": {"r²SCAN+rVV10": 1478, "rev-vdW-DF2": 1434, "PBEsol": 1410}, "normal_intensity_km_per_mol": {"r²SCAN+rVV10": 0.0, "rev-vdW-DF2": 0.0, "PBEsol": 0.0}, "in_plane_intensity_km_per_mol": {"PBEsol": 6.5}}, {"assignment": "scissor of CH₂ on C and Si", "at": "C116", "modes": 1, "harmonic_per_cm": {"r²SCAN+rVV10": 1423, "rev-vdW-DF2": 1383, "PBEsol": 1361}, "harmonic_with_D_per_cm": 1052, "normal_intensity_km_per_mol": {"r²SCAN+rVV10": 3.1, "rev-vdW-DF2": 2.9, "PBEsol": 3.2}, "in_plane_intensity_km_per_mol": {"PBEsol": 1.2}}, {"assignment": "umbrella of CH₃ on C", "at": "C114", "modes": 1, "harmonic_per_cm": {"r²SCAN+rVV10": 1393, "rev-vdW-DF2": 1359, "PBEsol": 1338}, "normal_intensity_km_per_mol": {"r²SCAN+rVV10": 1.6, "rev-vdW-DF2": 1.4, "PBEsol": 1.8}, "in_plane_intensity_km_per_mol": {"PBEsol": 1.5}}, {"assignment": "wag of CH₂ on two C", "at": "C115", "share_percent": 69, "modes": 1, "harmonic_per_cm": {"r²SCAN+rVV10": 1362, "rev-vdW-DF2": 1326, "PBEsol": 1307}, "normal_intensity_km_per_mol": {"r²SCAN+rVV10": 0.0, "rev-vdW-DF2": 0.1, "PBEsol": 0.2}, "in_plane_intensity_km_per_mol": {"PBEsol": 4.3}}, {"assignment": "twist of CH₂ on two C", "at": "C115", "share_percent": 71, "modes": 1, "harmonic_per_cm": {"r²SCAN+rVV10": 1335, "rev-vdW-DF2": 1294, "PBEsol": 1278}, "harmonic_with_D_per_cm": 977}, {"assignment": "twist of CH₂ on C and Si", "at": "C116", "share_percent": 37, "mixed_with": "rock of CH₃ on C (35%)", "modes": 1, "harmonic_per_cm": {"r²SCAN+rVV10": 1233, "rev-vdW-DF2": 1195, "PBEsol": 1178}, "harmonic_with_D_per_cm": 1002, "normal_intensity_km_per_mol": {"r²SCAN+rVV10": 0.4, "rev-vdW-DF2": 0.3, "PBEsol": 0.1}, "in_plane_intensity_km_per_mol": {"PBEsol": 0.9}}, {"assignment": "wag of CH₂ on C and Si", "at": "C116", "share_percent": 71, "mixed_with": "rock of CH₃ on C (15%)", "modes": 1, "harmonic_per_cm": {"r²SCAN+rVV10": 1223, "rev-vdW-DF2": 1188, "PBEsol": 1169}, "normal_intensity_km_per_mol": {"r²SCAN+rVV10": 3.8, "rev-vdW-DF2": 3.0, "PBEsol": 9.1}, "in_plane_intensity_km_per_mol": {"PBEsol": 6.8}}, {"assignment": "antisymmetric Si–O stretch of O on two Si", "at": "O98", "modes": 1, "harmonic_per_cm": {"r²SCAN+rVV10": 1107, "rev-vdW-DF2": 1065, "PBEsol": 1087}, "harmonic_with_D_per_cm": 1110, "bond_Å": {"r²SCAN+rVV10": 1.622, "rev-vdW-DF2": 1.635, "PBEsol": 1.63}, "force_constant_eV_per_Å2": 25.8}, {"assignment": "rock of CH₃ on C", "at": "C114", "share_percent": 39, "mixed_with": "C–C stretch of CH₂ on C and Si (31%); wag of CH₂ on C and Si (20%)", "modes": 1, "harmonic_per_cm": {"r²SCAN+rVV10": 1077, "rev-vdW-DF2": 1051, "PBEsol": 1056}, "normal_intensity_km_per_mol": {"r²SCAN+rVV10": 0.5, "rev-vdW-DF2": 0.1, "PBEsol": 0.0}}, {"assignment": "C–C stretch of CH₃ on C", "at": "C114", "share_percent": 68, "mixed_with": "C–C stretch of CH₂ on C and Si (20%)", "modes": 1, "harmonic_per_cm": {"r²SCAN+rVV10": 1047, "rev-vdW-DF2": 1022, "PBEsol": 1033}, "normal_intensity_km_per_mol": {"r²SCAN+rVV10": 0.1, "rev-vdW-DF2": 0.1, "PBEsol": 0.7}, "bond_Å": {"r²SCAN+rVV10": 1.523, "rev-vdW-DF2": 1.528, "PBEsol": 1.521}, "force_constant_eV_per_Å2": 18.4}, {"assignment": "twist of CH₂ on C and Si", "at": "C116", "share_percent": 49, "mixed_with": "rock of CH₃ on C (28%)", "modes": 1, "harmonic_per_cm": {"r²SCAN+rVV10": 1018, "rev-vdW-DF2": 990, "PBEsol": 973}, "normal_intensity_km_per_mol": {"r²SCAN+rVV10": 1.4, "rev-vdW-DF2": 1.1, "PBEsol": 0.2}}, {"assignment": "Si–O stretch of OH on Si", "at": "O105 O106", "share_percent": 80, "mixed_with": "motion of the slab's own bonds (16%)", "modes": 2, "harmonic_per_cm": {"r²SCAN+rVV10": 977, "rev-vdW-DF2": 948, "PBEsol": 959}, "range_per_cm": [952, 987], "by_field_per_cm": {"normal": 973, "in_plane": 978}, "harmonic_with_D_per_cm": 954, "bond_Å": {"r²SCAN+rVV10": 1.618, "rev-vdW-DF2": 1.631, "PBEsol": 1.626}, "force_constant_eV_per_Å2": 28.2}, {"assignment": "C–C stretch of CH₂ on C and Si", "at": "C116", "share_percent": 38, "mixed_with": "C–C stretch of CH₃ on C (21%); rock of CH₃ on C (19%)", "modes": 1, "harmonic_per_cm": {"r²SCAN+rVV10": 912, "rev-vdW-DF2": 887, "PBEsol": 890}, "normal_intensity_km_per_mol": {"r²SCAN+rVV10": 0.0, "rev-vdW-DF2": 0.1, "PBEsol": 0.0}, "bond_Å": {"r²SCAN+rVV10": 1.536, "rev-vdW-DF2": 1.54, "PBEsol": 1.532}, "force_constant_eV_per_Å2": 16.2}, {"assignment": "bend of OH on Si", "at": "O105 O106", "share_percent": 68, "coupling_percent": 4, "modes": 2, "harmonic_per_cm": {"r²SCAN+rVV10": 863, "rev-vdW-DF2": 849, "PBEsol": 851}, "range_per_cm": [841, 868]}, {"assignment": "rock of CH₂ on C and Si", "at": "C116", "share_percent": 27, "mixed_with": "rock of CH₃ on C (24%); rock of CH₂ on two C (18%)", "modes": 1, "harmonic_per_cm": {"r²SCAN+rVV10": 819, "rev-vdW-DF2": 796, "PBEsol": 783}}, {"assignment": "Si–C stretch of CH₂ on C and Si", "at": "C116", "share_percent": 40, "mixed_with": "symmetric Si–O stretch of O on two Si (23%); skeletal bend at Si on C, two Cl and O (16%)", "modes": 1, "harmonic_per_cm": {"r²SCAN+rVV10": 786, "rev-vdW-DF2": 762, "PBEsol": 762}, "normal_intensity_km_per_mol": {"r²SCAN+rVV10": 0.0, "rev-vdW-DF2": 0.0, "PBEsol": 0.0}, "bond_Å": {"r²SCAN+rVV10": 1.841, "rev-vdW-DF2": 1.853, "PBEsol": 1.846}, "force_constant_eV_per_Å2": 15.8}, {"assignment": "antisymmetric Si–Cl stretch of Cl on Si", "at": "Cl124 Cl126", "share_percent": 77, "mixed_with": "skeletal bend at Si on C, two Cl and O (18%)", "modes": 1, "harmonic_per_cm": {"r²SCAN+rVV10": 579, "rev-vdW-DF2": 557, "PBEsol": 561}, "harmonic_with_D_per_cm": 569, "bond_Å": {"r²SCAN+rVV10": 2.053, "rev-vdW-DF2": 2.07, "PBEsol": 2.063}, "force_constant_eV_per_Å2": 13.8}, {"assignment": "symmetric Si–Cl stretch of Cl on Si", "at": "Cl124", "share_percent": 65, "mixed_with": "skeletal bend at Si on C, two Cl and O (19%)", "coupling_percent": 4, "modes": 1, "harmonic_per_cm": {"r²SCAN+rVV10": 503, "rev-vdW-DF2": 483, "PBEsol": 488}, "harmonic_with_D_per_cm": 480, "bond_Å": {"r²SCAN+rVV10": 2.05, "rev-vdW-DF2": 2.066, "PBEsol": 2.059}, "force_constant_eV_per_Å2": 14.0}], "strongest_left_out_for_their_coupling": ["torsion of OH on Si", "Si–C stretch of CH₂ on C and Si", "skeletal bend at Si on C, two Cl and O", "symmetric Si–O stretch of O on two Si"]}, "difference_spectrum": {"about": "r²SCAN+rVV10's harmonic spectrum of the moving groups alone, after the step less before, for a field along the normal, with Gaussian lines 20 cm⁻¹ wide at half height. These are its largest peaks above 1150 cm⁻¹ that come from the bands given, each as the km/mol of one line of the same height. A band that only shifts makes a loss beside a gain, though one of the two can be too low or too weak to be listed. Gases aren't included. Nor are any groups that were held, whose intensities can change by as much or more, as an adsorbate screens or turns them.", "peaks": [{"per_cm": 3777, "loss": 6.0, "mostly": "O–H stretch of weakly hydrogen-bonded OH on Si"}, {"per_cm": 3753, "mostly": "O–H stretch of weakly hydrogen-bonded OH on Si"}, {"per_cm": 3733, "mostly": "O–H stretch of weakly hydrogen-bonded OH on Si"}, {"per_cm": 3697, "mostly": "O–H stretch of weakly hydrogen-bonded OH on Si"}, {"per_cm": 3085, "gain": 21, "mostly": "antisymmetric C–H stretch of CH₃ on C"}, {"per_cm": 3015, "gain": 9.2, "mostly": "symmetric C–H stretch of CH₂ on two C"}, {"per_cm": 1492, "gain": 6.3, "mostly": "antisymmetric deformation of CH₃ on C"}, {"per_cm": 1423, "gain": 3.1, "mostly": "scissor of CH₂ on C and Si"}, {"per_cm": 1394, "gain": 1.6, "mostly": "umbrella of CH₃ on C"}, {"per_cm": 1224, "gain": 4.0, "mostly": "wag of CH₂ on C and Si"}], "held_groups": "By PBEsol's forces in fields of ±0.1 V/Å, and with each bond as a local mode, the held bonds' stretches' summed normal intensity goes from 35 to 36 km/mol for 5 O–H."}, "notes": ["One torsion of CH₃ on C after the step is left out, for its numerical noise."], "run_times": ["r²SCAN+rVV10 relaxation in VASP, after a rough warm-up in PBEsol, 2 runs (112 to 124 atoms): 509 to 1,255 s each on 32 vCPUs (AMD EPYC).", "r²SCAN+rVV10 force constants and dipole derivatives by finite differences in VASP, after a rough warm-up in PBEsol, 12 runs (112 to 124 atoms): 931 to 5,824 s each on 32 vCPUs (AMD EPYC, Intel Xeon).", "rev-vdW-DF2 relaxation in VASP, after a rough warm-up in PBEsol, 2 runs (112 to 124 atoms): 1,349 to 1,623 s each on 16 vCPUs (AMD EPYC).", "rev-vdW-DF2 force constants and dipole derivatives by finite differences in VASP, after a rough warm-up in PBEsol, 10 runs (112 to 124 atoms): 891 to 7,175 s each on 16 vCPUs (AMD EPYC).", "PBEsol relaxation in VASP, after a rough warm-up in PBEsol, 2 runs (112 to 124 atoms): 649 to 1,984 s each on 16 vCPUs (AMD EPYC).", "PBEsol force constants and dipole derivatives by finite differences in VASP, after a rough warm-up in PBEsol, 10 runs (112 to 124 atoms): 567 to 4,365 s each on 16 vCPUs (AMD EPYC).", "PBEsol Born charges by perturbation theory in VASP, after a rough warm-up in PBEsol, 2 runs (112 to 124 atoms): 2,058 to 2,656 s each on 16 vCPUs (Intel Xeon).", "PBEsol forces in two fields along the normal in VASP, after a rough warm-up in PBEsol, 2 runs (112 to 124 atoms): 276 to 364 s each on 16 vCPUs (AMD EPYC)."]}